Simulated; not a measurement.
{"material": "amorphous SiO₂/largely crystalline HfO₂ with an oxide layer of 50% Ba and 50% Mg", "family": "dipole layers between amorphous silica and largely crystalline hafnia", "design": {"dopant": "Ba", "codopant": "Mg", "share": 50}, "added_cations_1e14_per_cm2": {"Ba": 3.63, "Mg": 3.63}, "method": "Learned potentials made this structure. NEP89 quenched the two films, and PET-MAD relaxed them, and then, with every mass set to 25 u, melted the middle of the stack at 5000 K, held it at 3200 K for 4.5 ps, cooled it to 1400 K in 9 ps and then to 100 K, and relaxed it. r²SCAN at 500 eV (PAW, Γ point, dipole correction) then relaxed it for up to 12 steps, towards 0.12 eV/Å. Atoms tagged 0 stayed where the potentials put them, and those tagged 2 moved as one body. The undoped stacks' and crystalline oxides' values were calculated beforehand in the DFT code, with the same PAW files. A threshold shift is the vacuum step of a blank, which is the same stack with a layer of HfO₂, less this stack's.", "check_against_measurements": "This method missed its check: for six elements, differences between mean shifts were 0.32 V off, where 0.25 was allowed and predicting no change gives 0.44. That supports a large change's direction, and not its size. The other quantities are unchecked. No measured shift was compared for Ba.", "limits": "There is no silicon channel, gate metal or fixed charge, and the layer was put at the interface by hand. The potentials have no explicit long-range electrostatics. PET-MAD's energies favour large dipoles more than r²SCAN's do, so it probably exaggerates differences between layers. The slab's free faces can set its gap. The melt's height is fixed by an assumed volume for each oxide, which the added thickness mostly repeats.", "note": "This is one small glass. Its step scatters from glass to glass by 0.6 to 1.2 V, depending on the layer, so only the mean of many is a prediction. A state's shares are as the DFT code divides it among the atoms, and another division would give other shares.", "zero_of_the_shifts": "The blank only adds HfO₂ to HfO₂, which should shift nothing, yet its vacuum step lies 0.26 ± 0.05 V from that of the stack with no layer, for an unknown cause. So the zero of these shifts is unsure by about that much, and those from the blank were mostly more negative than the measured ones.", "threshold_shift_of_all_cells_V": {"mean": -0.983, "standard_error": 0.074, "cells": 128, "mean_from_the_stack_with_no_layer": -0.718}, "r2SCAN": {"vacuum_step_hafnia_less_silica_eV": -0.959, "slab_gap_eV": 3.815, "highest_filled_state_shares": {"O": 0.93, "Si": 0.0, "Hf": 0.06, "Mg": 0.01, "Ba": 0.01}, "lowest_empty_state_shares": {"O": 0.41, "Si": 0.0, "Hf": 0.58, "Mg": 0.0, "Ba": 0.0}, "threshold_shift_V": -0.866, "largest_force_left_eV_per_angstrom": 0.094, "dopants": {"Ba": {"effective_coordination_number": 4.61, "oxygen_bond_angstrom": 2.705, "share_of_its_oxygens_on_Si": 0.62, "share_of_its_oxygens_on_Hf": 0.48}, "Mg": {"effective_coordination_number": 4.56, "oxygen_bond_angstrom": 2.078, "share_of_its_oxygens_on_Si": 0.4, "share_of_its_oxygens_on_Hf": 0.6}}, "Si_O_Si_bridges": 43, "oxygens_on_one_Si": 10, "O_O_bonds": 0}, "structure_from_the_learned_potentials": {"cell_angstrom": [10.5, 10.5, 29.0], "elements": "O Si O O O O O O Si Si O O O Si O O O Si O O Si O O O Si Si O Si Si Si Si O O O O O O Si Si O Si O Si O O O O O Si Si O O O Si O O O Si O O Si O Si O O Si Si O O O O O Hf O O O Hf O O O O O O O O O Hf O Hf O O O O O O O Hf O O O O O Hf O Hf O O O Hf O Hf Hf Hf O O O Hf O Hf Hf O O O Hf Hf O Hf O Hf O O Hf O O O Hf O Hf Hf Hf O Hf O O Mg Ba O O O Mg Mg Ba O O O O Mg O Ba Ba", "tags": "1100001100011111010100011011000110001000100101011100010010010101011010002121112222112222121221221112211112122222121211112112212221221111121221111111111111111111", "positions_angstrom": [[0.802, 4.813, 11.629], [0.675, 1.323, 9.367], [7.84, 9.416, 5.756], [8.157, 5.403, 7.545], [1.144, 0.239, 6.003], [3.814, 4.537, 5.743], [4.809, 5.474, 14.672], [6.456, 0.898, 9.906], [5.002, 1.686, 6.278], [2.759, 5.348, 6.706], [5.724, 2.92, 5.532], [4.979, 1.641, 12.486], [7.871, 9.335, 10.076], [4.658, 8.246, 11.747], [8.937, 3.54, 12.026], [4.22, 4.316, 12.4], [7.448, 3.324, 9.054], [10.103, 3.922, 11.066], [1.737, 1.59, 8.125], [5.382, 8.882, 10.398], [8.158, 5.497, 5.918], [0.932, 2.723, 5.805], [3.029, 6.828, 6.124], [9.289, 4.969, 9.919], [8.763, 8.622, 11.244], [9.995, 9.21, 8.808], [10.107, 8.456, 10.261], [1.83, 1.042, 11.966], [6.322, 9.556, 6.322], [4.019, 7.942, 6.74], [8.679, 4.283, 8.596], [5.518, 5.742, 9.978], [8.159, 7.274, 11.791], [1.177, 5.092, 6.605], [6.14, 9.698, 7.94], [0.122, 8.522, 5.76], [5.073, 9.398, 12.864], [4.744, 5.787, 8.602], [5.435, 4.437, 5.987], [9.903, 0.354, 8.858], [4.241, 2.844, 11.678], [5.652, 0.36, 5.662], [0.051, 3.935, 6.383], [2.815, 0.231, 12.995], [9.838, 3.474, 7.777], [4.973, 2.974, 10.221], [8.956, 8.503, 7.796], [1.561, 0.469, 10.46], [9.586, 0.416, 13.369], [6.111, 2.329, 9.232], [4.578, 7.365, 8.177], [5.369, 8.294, 5.908], [9.338, 4.465, 5.429], [5.282, 5.357, 13.125], [8.583, 6.984, 5.518], [2.973, 9.179, 6.649], [0.142, 2.659, 10.107], [1.333, 9.26, 6.606], [5.412, 1.902, 7.824], [2.645, 2.458, 11.722], [9.041, 8.372, 6.174], [3.134, 7.954, 11.525], [1.845, 1.586, 6.505], [9.151, 9.574, 12.509], [5.596, 4.886, 7.549], [4.446, 0.34, 13.346], [6.407, 9.809, 9.562], [3.397, 1.702, 6.096], [10.278, 0.013, 14.803], [3.217, 5.222, 8.289], [0.969, 8.95, 8.163], [6.674, 5.241, 5.288], [6.436, 7.756, 23.285], [1.068, 9.342, 19.024], [10.392, 6.018, 23.659], [9.228, 6.048, 20.092], [7.983, 9.753, 18.049], [4.01, 9.489, 20.113], [2.334, 9.514, 23.706], [5.139, 9.505, 23.655], [2.653, 4.258, 21.882], [10.433, 4.27, 21.696], [6.325, 6.162, 19.279], [9.616, 0.73, 17.977], [2.335, 6.008, 23.7], [7.908, 0.76, 21.894], [6.434, 0.757, 23.282], [7.58, 9.51, 23.712], [0.028, 4.5, 19.535], [10.439, 0.761, 21.699], [9.206, 4.386, 18.092], [10.384, 2.521, 23.65], [2.658, 0.759, 21.891], [7.062, 1.034, 18.965], [5.189, 7.751, 21.697], [7.911, 7.764, 21.901], [2.806, 2.455, 18.128], [1.67, 1.659, 16.679], [9.162, 9.59, 20.101], [5.182, 4.256, 21.689], [2.328, 2.513, 23.701], [1.928, 6.272, 16.099], [5.178, 0.548, 19.506], [8.904, 7.91, 18.05], [10.255, 1.662, 15.942], [10.441, 7.775, 21.706], [8.254, 1.246, 13.731], [7.905, 4.265, 21.889], [3.773, 6.008, 22.172], [7.576, 2.51, 23.7], [9.023, 6.014, 22.185], [1.185, 4.262, 23.279], [5.837, 4.528, 16.196], [5.188, 0.752, 21.694], [5.336, 6.902, 12.488], [5.138, 6.001, 23.651], [4.981, 7.713, 19.494], [10.253, 3.186, 14.808], [10.289, 7.865, 19.54], [2.578, 5.938, 17.815], [5.134, 2.509, 23.648], [3.854, 5.912, 20.027], [4.86, 0.463, 14.876], [1.191, 7.764, 23.289], [1.185, 0.762, 23.284], [4.134, 0.891, 17.878], [3.774, 9.509, 22.178], [7.58, 6.007, 23.71], [9.018, 2.514, 22.176], [4.11, 4.371, 17.654], [10.39, 9.522, 23.67], [3.769, 2.51, 22.171], [4.331, 2.554, 19.918], [1.718, 1.804, 19.579], [8.319, 2.083, 16.439], [8.205, 2.588, 18.301], [7.13, 5.948, 16.361], [6.431, 4.258, 23.277], [0.234, 0.544, 19.628], [9.027, 9.514, 22.19], [2.659, 7.761, 21.894], [5.214, 4.455, 19.537], [6.529, 3.705, 18.166], [6.471, 3.132, 15.06], [6.827, 1.131, 15.302], [1.649, 6.687, 10.187], [1.081, 6.376, 19.142], [6.237, 9.172, 18.902], [1.591, 4.101, 18.3], [7.216, 5.687, 11.131], [8.001, 6.053, 18.169], [7.226, 7.86, 14.552], [3.839, 7.554, 17.887], [6.788, 4.865, 12.887], [9.463, 2.572, 20.001], [0.341, 1.172, 12.594], [8.054, 3.283, 13.697], [7.383, 9.867, 16.222], [2.922, 9.629, 16.455], [1.649, 4.647, 14.128]]}, "structure_after_r2SCAN": {"cell_angstrom": [10.5, 10.5, 29.0], "elements": "O Si O O O O O O Si Si O O O Si O O O Si O O Si O O O Si Si O Si Si Si Si O O O O O O Si Si O Si O Si O O O O O Si Si O O O Si O O O Si O O Si O Si O O Si Si O O O O O Hf O O O Hf O O O O O O O O O Hf O Hf O O O O O O O Hf O O O O O Hf O Hf O O O Hf O Hf Hf Hf O O O Hf O Hf Hf O O O Hf Hf O Hf O Hf O O Hf O O O Hf O Hf Hf Hf O Hf O O Mg Ba O O O Mg Mg Ba O O O O Mg O Ba Ba", "tags": "1100001100011111010100011011000110001000100101011100010010010101011010002121112222112222121221221112211112122222121211112112212221221111121221111111111111111111", "positions_angstrom": [[0.694, 4.782, 11.688], [0.641, 1.35, 9.352], [7.84, 9.416, 5.756], [8.157, 5.403, 7.545], [1.144, 0.239, 6.003], [3.814, 4.537, 5.743], [4.477, 5.585, 14.519], [6.473, 0.917, 9.902], [5.002, 1.686, 6.278], [2.759, 5.348, 6.706], [5.724, 2.92, 5.532], [4.854, 1.714, 12.437], [7.792, 9.287, 10.08], [4.476, 8.354, 11.66], [8.631, 3.788, 11.836], [4.115, 4.406, 12.246], [7.448, 3.324, 9.054], [9.997, 3.956, 11.043], [1.737, 1.59, 8.125], [5.246, 8.982, 10.343], [8.158, 5.497, 5.918], [0.932, 2.723, 5.805], [3.029, 6.828, 6.124], [9.365, 5.033, 9.836], [8.717, 8.601, 11.225], [9.995, 9.21, 8.808], [10.074, 8.463, 10.26], [1.72, 1.131, 11.916], [6.322, 9.556, 6.322], [4.019, 7.942, 6.74], [8.679, 4.283, 8.596], [5.538, 5.723, 9.97], [8.167, 7.238, 11.789], [1.177, 5.092, 6.605], [6.14, 9.698, 7.94], [0.122, 8.522, 5.76], [4.884, 9.498, 12.786], [4.744, 5.787, 8.602], [5.435, 4.437, 5.987], [9.903, 0.354, 8.858], [4.15, 2.91, 11.593], [5.652, 0.36, 5.662], [0.051, 3.935, 6.383], [2.65, 0.348, 13.005], [9.838, 3.474, 7.777], [4.934, 2.986, 10.166], [8.956, 8.503, 7.796], [1.518, 0.488, 10.437], [9.471, 0.494, 13.262], [6.103, 2.338, 9.225], [4.578, 7.365, 8.177], [5.369, 8.294, 5.908], [9.338, 4.465, 5.429], [5.096, 5.493, 13.017], [8.583, 6.984, 5.518], [2.973, 9.179, 6.649], [0.046, 2.664, 10.115], [1.333, 9.26, 6.606], [5.412, 1.902, 7.824], [2.555, 2.521, 11.614], [9.041, 8.372, 6.174], [2.955, 8.074, 11.402], [1.845, 1.586, 6.505], [9.062, 9.609, 12.466], [5.596, 4.886, 7.549], [4.29, 0.431, 13.294], [6.36, 9.832, 9.557], [3.397, 1.702, 6.096], [10.189, 0.17, 14.702], [3.217, 5.222, 8.289], [0.969, 8.95, 8.163], [6.674, 5.241, 5.288], [6.197, 8.039, 23.014], [0.803, 9.619, 18.723], [10.153, 6.301, 23.387], [8.978, 6.323, 19.82], [7.757, 10.009, 17.815], [3.771, 9.766, 19.842], [2.095, 9.797, 23.434], [4.9, 9.788, 23.384], [2.414, 4.541, 21.61], [10.194, 4.552, 21.424], [6.083, 6.437, 19.021], [9.4, 1.032, 17.699], [2.096, 6.291, 23.428], [7.67, 1.042, 21.623], [6.196, 1.04, 23.01], [7.342, 9.793, 23.44], [-0.21, 4.781, 19.276], [10.2, 1.044, 21.427], [9.001, 4.64, 17.815], [10.146, 2.804, 23.378], [2.419, 1.042, 21.619], [6.82, 1.301, 18.673], [4.95, 8.034, 21.425], [7.672, 8.046, 21.629], [2.6, 2.746, 17.875], [1.454, 2.093, 16.352], [8.917, 9.867, 19.824], [4.943, 4.538, 21.418], [2.09, 2.796, 23.429], [1.644, 6.554, 15.916], [4.931, 0.821, 19.226], [8.659, 8.158, 17.79], [10.028, 1.913, 15.702], [10.202, 8.058, 21.434], [8.156, 1.363, 13.583], [7.666, 4.548, 21.617], [3.534, 6.291, 21.901], [7.337, 2.793, 23.429], [8.784, 6.296, 21.913], [0.946, 4.545, 23.007], [5.605, 4.684, 15.991], [4.949, 1.035, 21.422], [5.136, 7.027, 12.4], [4.899, 6.284, 23.379], [4.744, 8.003, 19.224], [9.953, 3.42, 14.524], [10.039, 8.136, 19.271], [2.357, 6.223, 17.61], [4.895, 2.792, 23.376], [3.606, 6.197, 19.751], [4.681, 0.554, 14.818], [0.952, 8.046, 23.017], [0.946, 1.045, 23.012], [3.866, 1.148, 17.619], [3.535, 9.792, 21.906], [7.342, 6.29, 23.438], [8.779, 2.797, 21.904], [3.876, 4.625, 17.399], [10.152, 9.804, 23.398], [3.53, 2.792, 21.899], [4.08, 2.832, 19.655], [1.494, 2.031, 19.278], [8.101, 2.39, 16.169], [7.982, 2.849, 18.04], [6.912, 6.102, 16.114], [6.192, 4.541, 23.006], [-0.008, 0.821, 19.367], [8.788, 9.797, 21.918], [2.42, 8.044, 21.622], [4.974, 4.741, 19.288], [6.301, 3.954, 17.958], [6.155, 3.238, 14.886], [6.612, 1.29, 15.113], [1.556, 6.613, 10.149], [0.84, 6.662, 18.897], [5.994, 9.448, 18.617], [1.396, 4.389, 18.121], [7.324, 5.533, 11.176], [7.77, 6.301, 17.919], [7.083, 7.979, 14.383], [3.61, 7.845, 17.618], [6.633, 5.057, 12.959], [9.228, 2.841, 19.74], [0.205, 1.278, 12.478], [7.974, 3.444, 13.662], [7.239, 10.082, 15.978], [2.537, 9.854, 16.217], [1.586, 4.731, 14.134]]}, "run_times": ["melt and quench of 2 cells with the learned potential PET-MAD, 64 runs (160 atoms): 2,010 to 4,848 s each on 4 vCPUs (AMD EPYC, Intel Xeon).", "r²SCAN relaxation, 128 runs (160 atoms): 110 to 1,041 s each on 16 vCPUs (AMD EPYC, Intel Xeon).", "HSE06 single point, 4 runs (160 atoms): 398 to 559 s each on 16 vCPUs (AMD EPYC)."]}